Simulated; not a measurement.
{"formula": "Tl2UGeS4", "space_group": "P2/m", "property": "magnetic ground state among collinear orders", "method": {"name": "r²SCAN+rVV10", "program": "dft", "known_error": "On compounds of Ce, Yb and the actinides in our tests, it told rightly whether a magnet has a net moment or is an antiferromagnet in 29 of 41, and gave moments to 30 of 43 that have no magnetic order. Its competing phases and elements may have used any of our builds. Put on one zero, their energies agreed within 0.13 meV per atom in nine of ten, but about one magnetic run in fifty ended in another state."}, "notes": ["The moments are spins alone, and a site's is that within a sphere whose radius is about 0.4 of its atom's shortest bond.", "A label such as S1 counts that element's sites, in the structure's order.", "A partly filled 5f shell has several states in r²SCAN, and a calculation can end in one that is up to 0.1 eV per atom above the lowest, with another gap and another ranking of the magnetic orders.", "The moments on uranium are the spins alone, without the orbital moment, which opposes the spin and is usually as large or larger. The real moments on uranium, and their order, may be quite different, or they may vanish.", "r²SCAN puts the filled 5f levels of uranium too high and the empty ones too low, so the real gap may be much wider than r²SCAN's. The ground state leaves out spin–orbit coupling, which may narrow or close its gap."], "caution": "Some of these results are doubtful; see the notes after them.", "values": {"magnetic_order": "antiferromagnetic", "kind_of_order_is_decided_in_this_method": false, "net_moment_μB_per_formula_unit": 0.0, "site_moments_μB": {"U": [1.89, -1.89], "S1": [0.04, -0.04], "S2": [0.05, -0.05]}, "list_of_orders": [{"order": "the ground state's order (spins opposed in none of the U–U pairs at 4.03 Å, all at 6.89 Å and none at 7.65 Å)", "energy_meV_per_magnetic_atom": -0.7}, {"order": "spins opposed in none of the U–U pairs at 4.03 Å, none at 6.89 Å and all at 7.65 Å", "energy_meV_per_magnetic_atom": -0.7}, {"order": "spins opposed in none of the U–U pairs at 4.03 Å, all at 6.89 Å and half at 7.65 Å", "energy_meV_per_magnetic_atom": -0.7}, {"order": "spins opposed in none of the U–U pairs at 4.03 Å, half at 6.89 Å and all at 7.65 Å", "energy_meV_per_magnetic_atom": -0.6}, {"order": "parallel spins", "energy_meV_per_magnetic_atom": 0}, {"order": "spins opposed in all of the U–U pairs at 4.03 Å, none at 6.89 Å and all at 7.65 Å", "energy_meV_per_magnetic_atom": 15.6}]}, "structure": {"cell": {"a": 6.888, "b": 4.029, "c": 7.647, "beta": 107.22}, "sites": [["Tl", "1a", 0, 0, 0], ["Tl", "1e", 0.5, 0.5, 0], ["U", "1f", 0, 0.5, 0.5], ["Ge", "1g", 0.5, 0, 0.5], ["S", "2m", 0.2327, 0, 0.6979], ["S", "2n", 0.2617, 0.5, 0.3053]], "relaxed_in": "r²SCAN+rVV10", "starting_structure": "a calculated one from the Alexandria database"}, "ground_state": {"method": "r²SCAN+rVV10", "program": "dft", "energy_above_hull_meV_per_atom": 58}, "notes_on_the_results": {"notes": ["By their coarse meshes of k-points, the list's energies can be several meV off.", "The magnetic order is undecided, since the lowest states are too close to rank with confidence. One of them has a net moment of 2.0 μB per formula unit, and the values are for another. Spins are parallel out to 4.03 Å, and opposed in all of the U–U pairs at 6.89 Å and in none at 7.65 Å. The spins form alternating (100) layers, 6.6 Å apart.", "This is the lowest state found from 13 collinear starts. The list's distances and energies, per U, are from rougher runs with fewer k-points, on the structure relaxed from parallel spins. With the full k-points, and relaxed only where that promised a gain, this state lies 0.7 meV per U below parallel spins. Relaxing this order promised next to no gain, so its structure is the one to which the parallel start relaxed. The gap depends on the order: in r²SCAN+rVV10 and on the same k-points, another state, with a net moment of 2.0 μB per formula unit, has a gap that is 0.06 eV narrower. The list leaves out further states, from −0.6 up.", "Its bands and formation energy have no values with spin–orbit coupling, since the further runs for that didn't find the crystal's gap again, even without the coupling.", "The sizes of their spin moments in μB with the coupling, and in brackets without it, are: U 1.73 (1.89)."]}}